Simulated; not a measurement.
{"formula": "Ca2Pt7AlAs3", "space_group": "I-4m2", "property": "orbital make-up of the electronic states", "method": {"name": "r²SCAN, with Löwdin's projections of the states", "program": "our DFT code", "known_error": "In our tests on 61 crystals, our DFT code and VASP agreed within 0.05 eV on a centre and 1 point on a share nine times in ten, but another choice of orbitals often changes a share by 10 to 60% of itself, and typically moves a centre by 0.1 eV, or by 0.3 for an early metal's d and 0.7 for a metal's p."}, "notes": ["Our DFT code projects the states on free atoms' orbitals, made orthogonal by Löwdin's method, and our own script averages over energy, so counts and shares are approximate.", "A shell's centre is the mean energy of the middle 80% of its filled states, over all its element's atoms, and its marks are the means around their 10% and 90% points. Its count includes its share of the bonds, so a formally empty shell has one too.", "Energies are from the Fermi level, and states are counted down to −12 eV, or −17 for Al 3p, As 4s and As 4p. A shell may have gaps between its marks, so its centre is a mean and needn't be a level. Weight in a distant band can pull a mark far out, and the centre too.", "Densities of states are of both spins, and are converged to about 5%, except beside narrow peaks and in dips. Those at the Fermi level are averaged over about 0.1 eV, so beside a steep edge they take in its tail.", "The rest of the states lies in shells that aren't named, such as most elements' outer s, or in no orbital, as between the atoms. Most metals' empty p shells aren't projected on, so their neighbours' counts and shares take in part of that weight.", "The empty d shell of Ca is projected on for the shares, and not for the counts.", "The d shell of Ca is wide enough to take in part of the neighbours' states, so its weight at the Fermi level can be too high.", "These states are calculated without spin–orbit coupling, which would split Pt 5d."], "structure": {"cell": {"a": 4.06, "c": 28.258}, "sites": [["Ca", "4e", 0, 0, 0.3357], ["Pt", "2a", 0, 0, 0], ["Pt", "4e", 0, 0, 0.203], ["Pt", "4f", 0, 0.5, 0.0656], ["Pt", "4f", 0, 0.5, 0.568], ["Al", "2b", 0, 0, 0.5], ["As", "2c", 0, 0.5, 0.25], ["As", "4e", 0, 0, 0.1188]], "relaxed_in": "r²SCAN", "starting_structure": "a calculated one, made by putting other elements into a structure from the Materials Project or the Crystallography Open Database and relaxing it with the learned potential PET-OMat"}, "values": {"filled_shells": {"Pt 5d": {"electrons_per_atom": 9.0, "centre_eV": -3.71, "lower_mark_eV": -6.1, "upper_mark_eV": -1.6}, "Al 3p": {"electrons_per_atom": 2.1, "centre_eV": -4.99, "lower_mark_eV": -7.8, "upper_mark_eV": -1.7}, "As 4s": {"electrons_per_atom": 1.6, "centre_eV": -12.27, "lower_mark_eV": -13.3, "upper_mark_eV": -5.4}, "As 4p": {"electrons_per_atom": 3.9, "centre_eV": -4.55, "lower_mark_eV": -7.1, "upper_mark_eV": -0.8}}, "states_at_the_fermi_level_per_eV_per_atom": 0.31, "mean_states_per_eV_per_atom_in_ranges_from_the_fermi_level": {"−1.5 to 0 eV": 0.46, "−0.3 to 0 eV": 0.35, "0 to 0.3 eV": 0.29, "0 to 1.5 eV": 0.34}, "shares_at_the_fermi_level_percent": {"Pt 5d": 57, "As 4p": 24, "Ca 3d": 7, "Al 3p": 2, "As 4s": 2, "the rest": 9}, "states_at_the_fermi_level_per_eV_per_atom_of_its_element": {"Ca 3d": 0.13, "Pt 5d": 0.33, "Al 3p": 0.078, "As 4s": 0.025, "As 4p": 0.33}}, "ground_state": {"method": "r²SCAN", "program": "our DFT code", "energy_above_hull_meV_per_atom": 24, "magnetic_order": "none"}, "notes_on_the_results": {"notes": ["Within 1.5 eV of the Fermi level the density of states, per eV and atom and averaged over about 0.1 eV, is highest (0.74) at −1.30 eV. Within 1.5 eV of the Fermi level it is lowest (0.28) at +0.10 eV."]}, "run_times": {"this_property": ["Our DFT code, r²SCAN single point with density of states, 2 runs (13 atoms, 9×9×9 k-mesh, 16×16×16 k-mesh for the density of states): 99 s to 1.9 min each on 16 vCPUs (AMD EPYC).", "Of these, the runs added for the analysis of the shells (methods run: r²SCAN) used 26 vCPU-minutes.", "Of these, the runs added for the analysis of the Fermi level (methods run: r²SCAN) used 31 vCPU-minutes.", "A calculation may also rest on runs that weren't added for it."]}}